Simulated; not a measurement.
{"film": "Ir", "face": "Ir(100)", "precursor": "Ir(cod)Cp", "co_reactants": ["N2H4"], "abbreviations": {"cod": "1,5-cyclooctadiene, C8H12", "CpH": "cyclopentadiene, C5H6", "Cp": "cyclopentadienyl, C5H5"}, "about": "A calculated cycle of thermal atomic layer deposition (ALD), in growth on one face of the film itself, so it says nothing of nucleation on another material. Its values are calculated, and use a measurement only where they say so. The precursor and the process may never have been tried, and volatility wasn't calculated. * marks an adsorbed species, (g) a gas and (s) a solid. Formulas show which atoms are joined, and no multiple bonds.", "caveat": "In rev-vdW-DF2's tests of this slab with Cl, CO and an adatom, a finer k-mesh than the energies' moved an energy of adsorption by up to 0.009 eV (0.5%), a wider cell (where the site was the same) by 0.02 eV (0.9%), and more held layers by 0.06 eV (3.3%), where the percentages are of those energies' mean size. This face is as it was cut. A real clean Ir(100) takes on a denser, nearly hexagonal top layer, which many adsorbates undo, and which wasn't calculated.", "series": ["Thermal ALD on Ir(100) with N2H4, in which the metal's precursor changes", "Thermal ALD on Ir(100) from Ir(cod)Cp, in which the co-reactant changes", "Thermal ALD from Ir(cod)Cp and N2H4, in which the film or its face changes"], "conditions": "Ir(cod)Cp at 10 Pa for 2 s, then N2H4 at 100 Pa for 10 s, each followed by 5 s in vacuum.", "method": {"slab": "The slab was cut from the crystal at rev-vdW-DF2's lattice (a = 3.859 Å), and is 7.7 Å thick, with its lowest 60% of atoms held. In rev-vdW-DF2 its surface energy is 22% above that of the lowest face that was tried, (111).", "dft": "Plane-wave PAW DFT in our DFT code. Each adsorbed fragment and each step was calculated alone on a slab about 11 to 14 Å wide. Learned potentials proposed poses and paths, and rev-vdW-DF2 gave the structures and the adsorbates' harmonic vibrations. r²SCAN+rVV10, optB88-vdW and RPBE are single points on those. optB88-vdW is close kin to rev-vdW-DF2, so their agreement shows little. RPBE has no dispersion, and can leave a molecule unbound on those structures, which acts as a false barrier to its landing, so its kinetics means little for bulky precursors.", "network": "The steps were listed by rule: the loss of each ligand, the scissions of small fragments, chosen transfers of H and of ligands, and the ways to volatile products. A step outside that list may be faster. A metal complex or silane that any of our cycles doses is taken only in the pose in which it lands, even where a step makes it on the face. Some have a form that is lower by 0.2 to about 2 eV, so such a step can be far too slow. A larger ligand breaks down only by the one or two routes that a rough search with the learned potential PET-MAD found easiest, and takes H in one order. That choice matters: for one Ru precursor, adding other cycles' carbon fragments cut the growth 7 to 600 times, and the precursor's own deposition thousands of times.", "rates": "Harmonic transition-state theory, on the adsorbates' own modes less a saddle's lowest, with those under 50 cm⁻¹ raised to that, and ideal gases with their full entropy. There's no tunnelling, and equivalent paths count once. Diffusion and a molecule's landing in its adsorbed state are assumed to have no barrier. An atom joins or leaves a solid, with no barrier, as a bare adatom. On a flat face a lone one usually lies well above the solid, so the last ligand may leave more easily at a real step or island. A metal atom can also do so with one of the face's O, as at a kink, and in a further run with one halogen. Either can give etching, which may or may not be real. Where DFT's layers of a compound film's own elements, or of Al or Zn, gather into islands, atoms also pass straight between those and the solids, which can speed etching as well as growth, though a step's values are a lone adatom's. Other atoms first have to leave theirs.", "simulation": "Our own mean-field rate equations, with 15 sites a nm² and nothing fitted to measurements, ran from the clean face for up to 100 cycles. Residues can go on building up for thousands, so even a growth that isn't marked as still changing may later fall, or stop. By-products never return, one with a metal, Si or B but no C or H leaves no faster than its vapour pressure in that functional allows (where it isn't also a reactant, and the calculated solids and 100 Pa of O2 can make it up; RPBE's is often many powers of ten above the others', and can give false etching), and the face keeps its structure. In a cycle, residues stay on top and block the face, and a solid that their chemical potentials favour is only noted. The precursor was also run by itself, on the steps that all its cycles on this face share, and once more with its metal's carbides, nitrides, oxides and phosphides free to grow and one atomic layer of the film within reach. Any carbon of its own can also become graphite, with no barrier, in a third such run, and in no other. In those three its own O, and its N except on a nitride, are crowded as its other fragments are. No other solid has a surface of its own, so the model can miss the growth of an oxide that ends a real window. The cycles ended sooner only where they repeated exactly, or were very slow to integrate. Any others are marked as still changing if their deposit varied by over 5% plus 0.005 atoms a nm² in the last 30, unless they swing. A swing's mean can depend on the time steps. Bare foreign adatoms that are under 1e-20 a site name no solid, unless the face also holds islands of them, or bare carbon chains.", "crowding": "A fragment's binding weakens as in DFT's layers of it, or of one with the same two or more atoms other than H, and steeply beyond the densest, which a small cell can make too sharp for a large ligand. Any other, and NH3, is raised by the layer's spreading pressure times its van der Waals footprint, and if it's volatile by at most its binding. Any attraction in DFT's layers is left out, unless single atoms gather into islands. A gas with a calculated vapour pressure counts as volatile above 1e-4 Pa, a sharp switch that can itself start or stop the growth. Only this cycle's own layers lend their curves, so another cycle on this face may crowd the same fragment differently. A molecule that may lie on top of the layer takes almost no room, so one that evaporates slowly can pile up past a layer. A metal complex's saddle is raised as its reactants are, and any other by the mean of its two sides. There are no hydrogen bonds between unlike species, so NH3 and H2O are hindered too much. In 5678 of our rev-vdW-DF2 calculations of a fragment or a saddle in a layer of another, made after this rule was chosen, the mean rise was 0.52 eV, and 0.80 eV by this rule, whose mean error was 0.50 eV (77% of the rises' mean size). 40% of those layers were of O, CO, Cl or F, and 75% on pure metals. A full layer can jam, since a step's products need their whole size in it, which can give a false lack of growth. Growth can be very sensitive to those sizes: making one residue 7% smaller cut one cycle's a hundredfold, and giving fragments that differ only in H their own sizes, in place of one, moved some onsets by over 200 K, in several functionals alike. The model also assumes that H crowds only H, that bare metal atoms crowd only each other, that a co-reactant's own O, N, halogen, Si, B, Al or Zn species crowd only each other (but for O beside a halide or oxide precursor), and that all the rest crowd each other. In DFT's layers those groups do crowd each other. The assumption stands in for a real layer's defects and for reactions on top of it, so the groups' amounts can add up to more than a real face holds. One further run has a single group. Where a layer was calculated in two cells, and its lone fragment binds more strongly in the wider one than in the narrower, that gain is left out, as is any smaller repulsion."}, "checks_against_measurements": ["This model missed our pass mark against published processes (70% of each outcome right, and temperatures within 50 K, better than guessing their median and 75% in order). So did an earlier version, whose cases guided its changes. It ran at its own doses, on flat faces, and is fitted to no case, but wasn't built blind to any. Growth counted, self-limited or not, at any temperature that the paper tried, unless one foreign solid stayed favoured. The figures are rev-vdW-DF2's. Its new cases are too few for a pass. Of 6 processes that grew the metal, it grew it in 3, but all of those are just old cases with one more dose. In 6 that grew an oxide or a nitride, it grew no metal, but nothing else either. For 7 precursors, its temperatures of decomposition were a mean 219 K from the published ones (42% of the absolute temperature; +162 K with its sign), or 120 K (23%; +40 K) if their carbon can become graphite, against 85 K for guessing their median. Many of the published ones are only upper bounds, and one is disputed. On the old cases, which are no test of the changes, it grew the metal in 19 of the 24 that did (RPBE in 4, and rev-vdW-DF2 in 2 if every adsorbate crowds every other), and wrongly in 3 of the 11 that didn't. It was off by 78 K (16%; +58 K) in 18 lowest reported temperatures of growth, against 47 K for guessing, and by 267 K (50%; +255 K) in 8 of decomposition, or 126 K (24%; +37 K) with graphite, against 86 K. Temperatures outside 50 to 650 °C count as those ends, and without graphite 9 of the 15 precursors didn't decompose below 650 °C. Most of the processes that grew the metal burn the ligands of Ru, Rh or Ir, and none confirms the model's growth from a chloride, or of a silicide or an aluminide.", "The model also missed our pass mark on published processes for Co, Cu, Ni, Pt, W and four nitrides, with no silicide or aluminide among them. They were listed beforehand, but the model was then changed after runs on closely related cycles, and a few weren't calculated. In rev-vdW-DF2 it grew the metal in 13 of 15 that did (7 if every adsorbate crowds every other, and 4 in RPBE), though two of those were only a Cu precursor's own decomposition. The count stayed at 13 until more of nitrogen's steps were added, which made it 14, but that came after these results had been seen, so the gain is no test. It grew the metal in just 2 of 12 more that had been set aside as poorer tests. It grew a conducting nitride in 2 of 10 that did, and only from 450 °C. Of 28 that gave an oxide, another nitride or nothing, it wrongly grew the conductor in 11 (4 with that crowding), and nothing in 14. With O₂ or O₃ as the only co-reactant, all 12 processes of Co, Cu, Ni and W really gave oxides, but it gave the metal in 7. It was off by a mean 122 K (23% of the absolute temperature; +89 K with its sign) in 11 lowest reported temperatures of growth, most of all on the nitrides, against 79 K for guessing their median. In 11 temperatures of decomposition, many only bounds and none on Cu or Ni, it was off by 264 K (51%; +264 K), or 135 K (26%; +84 K) with graphite, against 66 K. Those figures count as 650 °C the 2 that didn't grow below that, and the 7 that didn't decompose (1 with graphite).", "Against the tabulated enthalpies of 26 whole reactions of 12 precursors (halides, carbonyls and RuO₄), for each molecule of precursor, the mean absolute error was 1.57 eV (47% of the mean size) in rev-vdW-DF2, 1.59 (47%) in r²SCAN+rVV10, 1.94 (57%) in optB88-vdW and 1.76 (52%) in RPBE. Every one was too far uphill in every method, so the methods' spread doesn't show this error. VASP repeated three of them in all but RPBE, and was a further 0.05 to 0.36 eV uphill (2% to 13% of the error). In rev-vdW-DF2, 93 differences between them of over 0.3 eV (5.1 on average) were 15% off, and 95% had the right sign. So rev-vdW-DF2 missed our pass mark (0.5 eV and 15%). For 3 that burn two precursors' ligands, the mean absolute error was 5.53 eV (8.9% of the mean size) in rev-vdW-DF2, 4.46 (7.1%) in r²SCAN+rVV10, 5.67 (9.1%) in optB88-vdW and 4.88 (7.8%) in RPBE. So rev-vdW-DF2 missed our pass mark (the same).", "Against 15 barriers of small molecules on Ru, Rh, Ir and NiAl, derived from measurements (three are those of functionals that match molecular beams, one of them RPBE), the mean absolute error was 0.41 eV (46% of the mean size) in rev-vdW-DF2, 0.50 (55%) in r²SCAN+rVV10, 0.35 (39%) in optB88-vdW and 0.16 (18%) in RPBE. On average rev-vdW-DF2 put the 7 from the gas 0.56 eV (77%) too low, the 5 splittings on the surface 0.29 eV (31%) too low and the 3 recombinations 0.28 eV (22%) too high. In rev-vdW-DF2, 29 differences between them of over 0.2 eV (0.87 on average) were 58% off, and 86% had the right sign. So rev-vdW-DF2 missed our pass mark (0.2 eV and 25%, with differences under 50% off and 85% right in sign). RPBE met it. Trends between faces are barely tested. No measured case had a halogen, a precursor or a large ligand, or was on Mo or a silicide.", "Against 9 binding energies of H, O and small molecules on Ru, Rh and Ir, derived from measurements, the mean absolute error was 0.33 eV (29% of the mean size) in rev-vdW-DF2, 0.49 (43%) in r²SCAN+rVV10, 0.33 (29%) in optB88-vdW and 0.29 (25%) in RPBE. In rev-vdW-DF2, all of them were too strong. RPBE's error is mostly that of NH₃ and two alkanes, which it binds too weakly or not at all. In rev-vdW-DF2, 7 differences between them of over 0.2 eV (0.61 on average) were 25% off, and 100% had the right sign. So rev-vdW-DF2 missed our pass mark (0.2 eV and 25%, with differences under 50% off and 85% right in sign). Trends between faces are barely tested. No measured case had a halogen, a precursor or a large ligand, or was on Mo or a compound."], "this_network": {"fragments": 94, "steps": {"with a saddle": 117, "with no saddle on their lowest proposed path": 2, "with an estimated top": 5, "dropped, since a fragment of theirs falls apart by itself": 1, "left out for want of a value": 1}, "layers": 14, "left_out": ["C2H5* → CH3* + CH2*"]}, "how_steps_are_given": "Each functional's list is the reaction energy and the barrier (electronic, in eV), and log10 of the rate constant per second at 200, 300 and 400 °C. All are for the bare face, and count from reactants that lie apart, so crowding changes them. A rate is the constant times each reactant's coverage, and a landing's is for one site at its dose's pressure. The bonds and the prefactor are rev-vdW-DF2's, and the prefactor goes with the electronic barrier at 300 °C. The lists of fastest steps rank only scissions, chosen transfers and desorption, and not additions or most other reverse steps, which may be faster.", "cycle": {"simulation": "rev-vdW-DF2's at 375 °C", "outcome": "self-limited growth", "its last cycle's balance for each Ir atom, to two figures, without traces but with side reactions, which an endless supply of gas can make huge": "Ir(cod)Cp(g) + 2e+07 N2H4(g) → Ir(s) + 0.83 C2H4(g) + 7.5 HCN(g) + 1.7e+07 H2(g) + 1.2e+07 N2(g) + 3.8 CH4(g) + 1.5e+07 NH3(g)", "route": "One closed route along that cycle's net flows, for one unit of Ir. Others run beside it, so its net reaction needn't be the balance.", "net": {"reaction": "Ir(cod)Cp(g) + 23/5 N2H4(g) → Ir(s) + 46/5 HCN(g) + 11/2 H2(g) + 19/5 CH4(g)", "electronic energy, and free energy at 200, 300 and 400 °C with each gas at 1 bar, in eV": {"rev-vdW-DF2": [6.48, -5.0, -6.94, -8.89], "r²SCAN+rVV10": [7.51, -3.97, -5.91, -7.86], "optB88-vdW": [5.5, -5.98, -7.92, -9.87], "RPBE": [4.0, -7.48, -9.42, -11.37]}, "agreement": "The functionals agree on the sign at 300 °C, where they differ by up to 3.51 eV, or 47% of its mean size.", "by_other_methods": {"about": "Enthalpy at 298 K, partly from measurement. The gases and the solid's free atoms are in each method, in Gaussians, with rev-vdW-DF2's vibrations. The atoms condense by their elements' measured enthalpies of sublimation (CRC Handbook, 2000), and a compound forms from its elements in rev-vdW-DF2. It has no spin–orbit coupling, whose lowering of a heavy atom would put deposition further downhill. No rate or simulation uses it. Against the tabulated enthalpies of 12 reductions of gaseous halides and oxides by H₂, the mean absolute error was 0.46 eV (20% of the mean size) in ωB97M-V, 0.55 (23%) in ωB97M(2) and 0.35 (15%) in CCSD(T). So ωB97M-V missed our pass mark (0.5 eV and 15%). On the 26 reactions by which the slabs' methods were checked, the mean absolute error was 0.72 eV (21% of the mean size) in ωB97M-V, 0.85 (25%) in ωB97M(2) and 0.32 (9.4%) in CCSD(T). On the 3 that burn ligands, the mean absolute error was 1.68 eV (2.7% of the mean size) in ωB97M-V, 1.68 (2.7%) in ωB97M(2) and 0.32 (2.1%) in CCSD(T) (on the 1 that gave a value). No scored case had Rh or Ir.", "enthalpy_at_25_°C_eV": {"CCSD(T)": 2.84, "ωB97M-V": 3.95, "ωB97M(2)": 3.84}}}, "doses": [{"dose": "Ir(cod)Cp", "sum": "Ir(cod)Cp(g) → Ir(s) + CCHCHCCCHCHC* + CHCCHC* + 11/2 H2(g) + C*", "steps": [{"step": "Ir(cod)Cp(g) → Ir(cod)(Cp)*", "rev-vdW-DF2": [-1.78, 0.0, 3.6, 3.6, 3.5], "r²SCAN+rVV10": [-2.21, 0.0, 3.6, 3.6, 3.5], "optB88-vdW": [-1.71, 0.0, 3.6, 3.6, 3.5], "RPBE": [-0.07, 0.0, -0.5, -0.5, -0.5]}, {"step": "Ir(cod)(Cp)* → Ir(cod)* + (Cp)*", "note": "Its top is the highest of several saddles.", "rev-vdW-DF2": [-3.95, 0.22, 10.1, 10.4, 10.7], "r²SCAN+rVV10": [-4.2, 0.21, 10.1, 10.5, 10.7], "optB88-vdW": [-3.96, 0.22, 10.1, 10.5, 10.7], "RPBE": [-3.29, 0.19, 10.4, 10.7, 10.9], "bonds_at_the_saddle": "Ir–C 2.33 Å", "log10_prefactor": 12.4}, {"step": "Ir(cod)* → Ir(cyclo[CCH2CH2CHCHCH2CH2CH])* + H*", "rev-vdW-DF2": [-0.24, 0.55, 8.3, 9.1, 9.6], "r²SCAN+rVV10": [-0.46, 0.46, 9.3, 9.9, 10.3], "optB88-vdW": [-0.04, 0.7, 6.7, 7.7, 8.4], "RPBE": [0.33, 0.92, 4.4, 5.8, 6.8], "bonds_at_the_saddle": "C–H 1.43 Å", "log10_prefactor": 13.9}, {"step": "Ir(cyclo[CCH2CH2CHCHCH2CH2CH])* → Ir* + cyclo[CCH2CH2CHCHCH2CH2CH]*", "note": "In DFT further bonds parted beyond its top.", "rev-vdW-DF2": [0.47, 2.0, 3.9, 5.3], "r²SCAN+rVV10": [0.46, 1.11, 2.6, 4.5, 5.7], "optB88-vdW": [0.44, 1.26, 1.0, 3.1, 4.6], "RPBE": [0.76, 1.67, -3.3, -0.5, 1.6], "bonds_at_the_saddle": "Ir–C 2.31 Å", "log10_prefactor": 14.2}, {"step": "cyclo[CCH2CH2CHCHCH2CH2CH]* → cyclo[CCCH2CH2CHCHCH2CH2]* + H*", "rev-vdW-DF2": [-0.8, 0.12, 12.7, 12.8, 12.8], "r²SCAN+rVV10": [-0.87, 0.08, 13.0, 13.0, 13.1], "optB88-vdW": [-0.7, 0.16, 12.2, 12.4, 12.5], "RPBE": [-0.66, 0.16, 12.2, 12.3, 12.5], "bonds_at_the_saddle": "C–H 1.45 Å", "log10_prefactor": 13.8}, {"step": "cyclo[CCCH2CH2CHCHCH2CH2]* → cyclo[CCCH2CH2CCHCH2CH2]* + H*", "rev-vdW-DF2": [-0.44, 0.19, 11.9, 12.1, 12.3], "r²SCAN+rVV10": [-0.63, 0.16, 12.3, 12.4, 12.5], "optB88-vdW": [-0.42, 0.26, 11.2, 11.6, 11.8], "RPBE": [-0.45, 0.26, 11.2, 11.5, 11.8], "bonds_at_the_saddle": "C–H 1.53 Å", "log10_prefactor": 13.8}, {"step": "cyclo[CCCH2CH2CCHCH2CH2]* → cyclo[CCCH2CH2CCCH2CH2]* + H*", "rev-vdW-DF2": [-0.57, 0.11, 12.9, 12.9, 12.9], "r²SCAN+rVV10": [-0.53, 0.2, 11.9, 12.1, 12.2], "optB88-vdW": [-0.5, 0.18, 12.1, 12.2, 12.4], "RPBE": [-0.44, 0.22, 11.7, 11.9, 12.1], "bonds_at_the_saddle": "C–H 1.46 Å", "log10_prefactor": 13.9}, {"step": "cyclo[CCCH2CH2CCCH2CH2]* → cyclo[CCCH2CH2CCCH2CH]* + H*", "rev-vdW-DF2": [-0.18, 0.83, 6.0, 7.3, 8.2], "r²SCAN+rVV10": [-0.3, 0.66, 7.8, 8.8, 9.4], "optB88-vdW": [-0.1, 0.91, 5.2, 6.6, 7.6], "RPBE": [-0.09, 0.88, 5.4, 6.8, 7.8], "bonds_at_the_saddle": "C–H 1.55 Å", "log10_prefactor": 14.6}, {"step": "cyclo[CCCH2CH2CCCH2CH]* → cyclo[CCCH2CH2CCCHCH]* + H*", "rev-vdW-DF2": [-0.14, 1.13, 3.8, 5.6, 6.9], "r²SCAN+rVV10": [-0.26, 1.06, 4.6, 6.3, 7.5], "optB88-vdW": [-0.09, 3.3, 5.2, 6.6], "RPBE": [-0.09, 1.17, 3.4, 5.3, 6.6], "bonds_at_the_saddle": "C–H 1.55 Å", "log10_prefactor": 15.6}, {"step": "cyclo[CCCH2CH2CCCHCH]* → cyclo[CCCH2CHCCCHCH]* + H*", "rev-vdW-DF2": [-0.08, 0.92, 4.6, 6.1, 7.1], "r²SCAN+rVV10": [-0.2, 0.89, 4.9, 6.3, 7.3], "optB88-vdW": [0.0, 1.01, 3.6, 5.3, 6.4], "RPBE": [0.04, 1.05, 3.3, 5.0, 6.2], "bonds_at_the_saddle": "C–H 1.35 Å", "log10_prefactor": 14.2}, {"step": "cyclo[CCCH2CHCCCHCH]* → CCH2CHCCCHCHC*", "rev-vdW-DF2": [-0.76, 1.25, 1.0, 3.2, 4.8], "r²SCAN+rVV10": [-0.9, 1.35, -0.1, 2.3, 4.0], "optB88-vdW": [-0.79, 1.19, 1.7, 3.8, 5.3], "RPBE": [-0.77, 1.22, 1.3, 3.5, 5.1], "bonds_at_the_saddle": "C–C 2.02 Å", "log10_prefactor": 14.2}, {"step": "CCH2CHCCCHCHC* → CCHCHCCCHCHC* + H*", "rev-vdW-DF2": [-0.18, 0.79, 6.2, 7.4, 8.3], "r²SCAN+rVV10": [-0.28, 0.78, 6.3, 7.5, 8.4], "optB88-vdW": [-0.1, 0.87, 5.3, 6.7, 7.7], "RPBE": [-0.06, 0.89, 5.1, 6.5, 7.5], "bonds_at_the_saddle": "C–H 1.47 Å", "log10_prefactor": 14.4}, {"step": "(Cp)* → CHCHCHCHCH*", "rev-vdW-DF2": [0.34, 0.94, 3.0, 4.7, 5.9], "r²SCAN+rVV10": [0.29, 0.91, 3.4, 5.0, 6.2], "optB88-vdW": [0.36, 0.99, 2.5, 4.3, 5.6], "RPBE": [0.38, 0.98, 2.6, 4.4, 5.6], "bonds_at_the_saddle": "C–C 1.98 Å", "log10_prefactor": 13.0}, {"step": "CHCHCHCHCH* → CHCHCCHCH* + H*", "note": "Its lowest proposed path had no saddle. Any further barrier is the height of a pose on that path over the lowest one.", "rev-vdW-DF2": [-0.85, 0.0, 13.0, 13.1, 13.1], "r²SCAN+rVV10": [-1.06, 0.0, 13.0, 13.1, 13.1], "optB88-vdW": [-0.8, 0.0, 13.0, 13.1, 13.1], "RPBE": [-0.77, 0.0, 13.0, 13.1, 13.1], "log10_prefactor": 13.1}, {"step": "CHCHCCHCH* → CHCHCCHC* + H*", "rev-vdW-DF2": [0.44, 1.2, 1.8, 3.9, 5.3], "r²SCAN+rVV10": [0.37, 1.21, 1.7, 3.8, 5.2], "optB88-vdW": [0.48, 1.25, 1.3, 3.4, 4.9], "RPBE": [0.5, 1.24, 1.3, 3.4, 4.9], "bonds_at_the_saddle": "C–H 1.46 Å", "log10_prefactor": 14.4}, {"step": "CHCHCCHC* → CHCCHC* + CH*", "rev-vdW-DF2": [-0.4, 1.25, 0.4, 2.7, 4.2], "r²SCAN+rVV10": [-0.44, 1.28, 0.2, 2.5, 4.1], "optB88-vdW": [-0.26, 1.3, -0.1, 2.2, 3.9], "RPBE": [-0.42, 1.24, 0.6, 2.8, 4.4], "bonds_at_the_saddle": "C–C 2.03 Å", "log10_prefactor": 13.7}, {"step": "CH* → C* + H*", "rev-vdW-DF2": [0.09, 1.03, 3.5, 5.2, 6.5], "r²SCAN+rVV10": [0.01, 1.06, 3.3, 5.0, 6.3], "optB88-vdW": [0.13, 1.09, 2.9, 4.8, 6.1], "RPBE": [0.14, 1.08, 3.0, 4.8, 6.1], "bonds_at_the_saddle": "C–H 1.46 Å", "log10_prefactor": 14.3}, {"step": "2 H* → H2*, with no saddle by assumption", "times": "11/2", "note": "Many starts of H2* fell apart as they relaxed on the learned potential PET-MAD, so the simulation lets it split and rejoin with no saddle, beside any path that has one. DFT didn't test that.", "reaction_energy_eV": {"rev-vdW-DF2": 1.24, "r²SCAN+rVV10": 1.51, "optB88-vdW": 1.13, "RPBE": 1.04}}, {"step": "H2* → H2(g)", "times": "11/2", "rev-vdW-DF2": [0.05, 0.05, 11.7, 11.6, 11.6], "r²SCAN+rVV10": [0.07, 0.07, 11.5, 11.5, 11.4], "optB88-vdW": [0.06, 0.06, 11.5, 11.5, 11.5], "RPBE": [-0.03, 0.0, 12.6, 12.3, 12.2], "log10_prefactor": 12.1}, {"step": "Ir* → Ir(s)", "reaction_energy_eV": {"rev-vdW-DF2": -0.85, "r²SCAN+rVV10": -0.91, "optB88-vdW": -0.74, "RPBE": -0.7}}]}, {"dose": "N2H4", "sum": "CCHCHCCCHCHC* + CHCCHC* + 23/5 N2H4(g) + C* → 46/5 HCN(g) + 19/5 CH4(g)", "steps": [{"step": "CCHCHCCCHCHC* → CHCHCCCHCHC* + C*", "rev-vdW-DF2": [-0.45, 1.45, -1.2, 1.4, 3.2], "r²SCAN+rVV10": [-0.53, 1.59, -2.7, 0.2, 2.2], "optB88-vdW": [-0.36, 1.48, -1.5, 1.2, 3.0], "RPBE": [-0.43, 1.39, -0.5, 2.0, 3.7], "bonds_at_the_saddle": "C–C 2.02 Å", "log10_prefactor": 14.2}, {"step": "CHCHCCCHCHC* → CCHCHCC* + C2H2*", "rev-vdW-DF2": [-0.05, 1.35, -0.7, 1.7, 3.4], "r²SCAN+rVV10": [-0.14, 1.39, -1.1, 1.4, 3.2], "optB88-vdW": [-0.06, 1.36, -0.9, 1.6, 3.3], "RPBE": [-0.1, 1.36, -0.9, 1.6, 3.3], "bonds_at_the_saddle": "C–C 2.02 Å", "log10_prefactor": 13.6}, {"step": "CCHCHCC* → CCHCHC* + C*", "rev-vdW-DF2": [-0.43, 1.38, -0.4, 2.0, 3.8], "r²SCAN+rVV10": [-0.5, 1.5, -1.7, 1.0, 2.9], "optB88-vdW": [-0.3, 1.49, -1.6, 1.1, 3.0], "RPBE": [-0.45, 1.35, -0.1, 2.3, 4.0], "bonds_at_the_saddle": "C–C 1.87 Å", "log10_prefactor": 14.2}, {"step": "CCHCHC* → 2 CHC*", "rev-vdW-DF2": [-0.29, 1.3, 0.1, 2.4, 4.0], "r²SCAN+rVV10": [-0.35, 1.35, -0.5, 1.9, 3.6], "optB88-vdW": [-0.3, 1.29, 0.2, 2.5, 4.1], "RPBE": [-0.27, 1.37, -0.6, 1.8, 3.5], "bonds_at_the_saddle": "C–C 2.00 Å", "log10_prefactor": 13.9}, {"step": "CHCCHC* → 2 CHC*", "rev-vdW-DF2": [-0.23, 1.36, -0.3, 2.1, 3.9], "r²SCAN+rVV10": [-0.32, 1.38, -0.5, 1.9, 3.7], "optB88-vdW": [-0.22, 1.4, -0.8, 1.7, 3.5], "RPBE": [-0.25, 1.36, -0.3, 2.1, 3.9], "bonds_at_the_saddle": "C–C 1.84 Å", "log10_prefactor": 14.1}, {"step": "N2H4(g) → N2H4*", "times": "23/5", "rev-vdW-DF2": [-1.96, 0.0, 5.2, 5.1, 5.1], "r²SCAN+rVV10": [-2.23, 0.0, 5.2, 5.1, 5.1], "optB88-vdW": [-1.9, 0.0, 5.2, 5.1, 5.1], "RPBE": [-1.03, 0.0, 5.2, 5.1, 5.1]}, {"step": "N2H4* → NH2NH* + H*", "times": "23/5", "rev-vdW-DF2": [-0.38, 0.66, 8.0, 8.9, 9.5], "r²SCAN+rVV10": [-0.48, 0.71, 7.4, 8.4, 9.2], "optB88-vdW": [-0.36, 0.69, 7.7, 8.7, 9.3], "RPBE": [-0.25, 0.7, 7.6, 8.6, 9.3], "bonds_at_the_saddle": "N–H 1.49 Å", "log10_prefactor": 14.7}, {"step": "NH2NH* → NHNH* + H*", "times": "23/5", "rev-vdW-DF2": [-0.85, 0.7, 7.4, 8.4, 9.1], "r²SCAN+rVV10": [-0.95, 0.71, 7.3, 8.4, 9.1], "optB88-vdW": [-0.79, 0.76, 6.8, 7.9, 8.7], "RPBE": [-0.74, 0.8, 6.3, 7.5, 8.4], "bonds_at_the_saddle": "N–H 1.39 Å", "log10_prefactor": 14.6}, {"step": "NHNH* → 2 NH*", "times": "23/5", "rev-vdW-DF2": [-0.54, 0.55, 8.4, 9.3, 9.9], "r²SCAN+rVV10": [-0.63, 0.62, 7.6, 8.6, 9.4], "optB88-vdW": [-0.51, 0.51, 8.8, 9.6, 10.2], "RPBE": [-0.46, 0.55, 8.4, 9.3, 9.9], "bonds_at_the_saddle": "N–N 2.04 Å", "log10_prefactor": 14.1}, {"step": "NH* → H* + N*", "times": "46/5", "rev-vdW-DF2": [0.27, 1.15, 2.8, 4.6, 5.9], "r²SCAN+rVV10": [0.26, 1.22, 2.0, 4.0, 5.4], "optB88-vdW": [0.3, 1.16, 2.7, 4.5, 5.8], "RPBE": [0.26, 1.09, 3.4, 5.1, 6.3], "bonds_at_the_saddle": "N–H 1.43 Å", "log10_prefactor": 14.7}, {"step": "C2H2* → 2 CH*", "times": "5", "rev-vdW-DF2": [-0.46, 1.28, 0.3, 2.6, 4.2], "r²SCAN+rVV10": [-0.61, 1.28, 0.4, 2.7, 4.3], "optB88-vdW": [-0.34, 1.27, 0.4, 2.7, 4.3], "RPBE": [-0.44, 1.28, 0.3, 2.6, 4.2], "bonds_at_the_saddle": "C–C 2.02 Å", "log10_prefactor": 13.9}, {"step": "CH* → C* + H*", "times": "31/5", "values": "as above"}, {"step": "CHC* + H* → C2H2*", "times": "4", "rev-vdW-DF2": [-0.21, 0.73, 5.1, 6.5, 7.4], "r²SCAN+rVV10": [-0.11, 0.81, 4.2, 5.8, 6.8], "optB88-vdW": [-0.27, 0.73, 5.1, 6.5, 7.4], "RPBE": [-0.26, 0.72, 5.2, 6.6, 7.5], "bonds_at_the_saddle": "C–H 1.47 Å", "log10_prefactor": 12.9}, {"step": "CH* + H* → CH2*", "times": "19/5", "rev-vdW-DF2": [0.81, 1.09, 1.9, 3.9, 5.3], "r²SCAN+rVV10": [0.95, 1.15, 1.2, 3.3, 4.8], "optB88-vdW": [0.68, 1.08, 1.9, 3.9, 5.3], "RPBE": [0.71, 1.07, 2.0, 4.0, 5.4], "bonds_at_the_saddle": "C–H 1.45 Å", "log10_prefactor": 13.4}, {"step": "CH2* + H* → CH3*", "times": "19/5", "rev-vdW-DF2": [0.53, 7.2, 8.3, 9.0], "r²SCAN+rVV10": [0.46, 0.58, 6.7, 7.9, 8.7], "optB88-vdW": [0.54, 7.2, 8.2, 9.0], "RPBE": [0.36, 0.51, 7.5, 8.5, 9.2], "bonds_at_the_saddle": "C–H 1.55 Å", "log10_prefactor": 12.9}, {"step": "CH3* + H* → CH4*", "times": "19/5", "rev-vdW-DF2": [0.77, 5.6, 7.1, 8.2], "r²SCAN+rVV10": [0.62, 0.89, 4.2, 6.0, 7.3], "optB88-vdW": [0.26, 0.72, 6.0, 7.5, 8.5], "RPBE": [-0.02, 0.63, 7.0, 8.3, 9.3], "bonds_at_the_saddle": "C–H 1.43 Å", "log10_prefactor": 13.8}, {"step": "CH4* → CH4(g)", "times": "19/5", "rev-vdW-DF2": [0.14, 0.14, 11.2, 11.3, 11.3], "r²SCAN+rVV10": [0.2, 0.2, 10.6, 10.8, 10.9], "optB88-vdW": [0.18, 0.18, 10.8, 11.0, 11.1], "RPBE": [-0.11, 0.0, 13.0, 13.1, 13.1], "log10_prefactor": 12.6}, {"step": "C* + N* → CN*", "times": "46/5", "rev-vdW-DF2": [0.03, 1.57, -4.4, -1.4, 0.6], "r²SCAN+rVV10": [0.06, 1.68, -5.6, -2.4, -0.2], "optB88-vdW": [-0.06, 1.44, -2.9, -0.2, 1.7], "RPBE": [0.01, 1.53, -3.9, -1.0, 1.0], "bonds_at_the_saddle": "C–N 2.01 Å", "log10_prefactor": 12.4}, {"step": "CN* + H* → HCN*", "times": "46/5", "rev-vdW-DF2": [0.0, 0.71, 5.2, 6.6, 7.5], "r²SCAN+rVV10": [0.14, 0.79, 4.3, 5.8, 6.9], "optB88-vdW": [-0.03, 0.71, 5.2, 6.5, 7.5], "RPBE": [-0.03, 0.72, 5.2, 6.5, 7.5], "bonds_at_the_saddle": "C–H 1.44 Å", "log10_prefactor": 12.8}, {"step": "HCN* → HCN(g)", "times": "46/5", "rev-vdW-DF2": [2.28, 2.28, -6.6, -2.4, 0.5], "r²SCAN+rVV10": [2.52, 2.52, -9.1, -4.5, -1.3], "optB88-vdW": [2.14, 2.14, -5.0, -1.2, 1.6], "RPBE": [1.49, 1.49, 1.9, 4.6, 6.4], "log10_prefactor": 17.6}]}]}, "competing_reactions": {"fastest_steps_of_each_reactant_and_ligand": {"Ir(cod)(Cp)*": [{"step": "Ir(cod)(Cp)* → Ir(cod)* + (Cp)*", "values": "as above"}, {"step": "Ir(cod)(Cp)* → Ir(cyclo[CCHCHCHCH])(cod)* + H*", "rev-vdW-DF2": [-3.67, 9.2, 9.8, 10.2], "r²SCAN+rVV10": [-4.01, 0.45, 8.6, 9.3, 9.7], "optB88-vdW": [-3.59, 0.27, 10.5, 10.8, 11.1], "RPBE": [-2.67, 0.42, 8.9, 9.5, 9.9], "bonds_at_the_saddle": "C–H 1.36 Å", "log10_prefactor": 13.2}, {"step": "Ir(cod)(Cp)* + H* → Ir(cod)* + CpH*", "note": "Its top isn't a converged saddle, but is held where a learned potential's was.", "rev-vdW-DF2": [-3.24, 8.1, 8.8, 9.3], "r²SCAN+rVV10": [-3.35, 0.42, 8.0, 8.7, 9.3], "optB88-vdW": [-3.31, 8.1, 8.8, 9.3], "RPBE": [-2.68, 0.36, 8.6, 9.2, 9.7], "log10_prefactor": 12.4}, {"step": "Ir(cod)(Cp)* → Ir(cod)Cp(g)", "rev-vdW-DF2": [1.78, 1.78, -1.1, 2.1, 4.4], "r²SCAN+rVV10": [2.21, 2.21, -5.7, -1.6, 1.1], "optB88-vdW": [1.71, 1.71, -0.5, 2.7, 4.8], "RPBE": [0.07, 0.07, 13.0, 13.1, 13.1], "log10_prefactor": 17.7}], "N2H4*": [{"step": "N2H4* → 2 NH2*", "rev-vdW-DF2": [-2.11, 0.26, 11.2, 11.6, 11.8], "r²SCAN+rVV10": [-2.27, 0.35, 10.2, 10.8, 11.2], "optB88-vdW": [-2.13, 0.22, 11.6, 11.9, 12.2], "RPBE": [-2.05, 0.23, 11.5, 11.9, 12.1], "bonds_at_the_saddle": "N–N 1.86 Å", "log10_prefactor": 13.9}, {"step": "N2H4* → NH2NH* + H*", "values": "as above"}, {"step": "N2H4* → N2H4(g)", "rev-vdW-DF2": [1.96, 1.96, -2.6, 0.9, 3.3], "r²SCAN+rVV10": [2.23, 2.23, -5.4, -1.4, 1.3], "optB88-vdW": [1.9, 1.9, -2.0, 1.4, 3.7], "RPBE": [1.03, 1.03, 7.3, 9.0, 10.2], "log10_prefactor": 18.1}], "cod*": [{"step": "cod* → cyclo[CH2CH2CHCHCH2CHCHCH]* + H*", "rev-vdW-DF2": [-0.71, 0.35, 9.4, 10.0, 10.4], "r²SCAN+rVV10": [-0.87, 0.33, 9.7, 10.2, 10.6], "optB88-vdW": [-0.64, 0.4, 8.9, 9.6, 10.0], "RPBE": [-0.58, 0.43, 8.6, 9.3, 9.8], "bonds_at_the_saddle": "C–H 1.18 Å", "log10_prefactor": 13.1}, {"step": "cod* → cyclo[CCH2CH2CHCHCH2CH2CH]* + H*", "rev-vdW-DF2": [-0.25, 0.53, 9.2, 9.9, 10.5], "r²SCAN+rVV10": [-0.43, 0.51, 9.4, 10.1, 10.6], "optB88-vdW": [-0.1, 0.6, 8.5, 9.3, 9.9], "RPBE": [-0.06, 0.6, 8.5, 9.4, 10.0], "bonds_at_the_saddle": "C–H 1.51 Å", "log10_prefactor": 14.6}, {"step": "cod* → cod(g)", "rev-vdW-DF2": [2.84, 2.84, -11.4, -6.1, -2.4], "r²SCAN+rVV10": [3.3, 3.3, -16.3, -10.1, -5.8], "optB88-vdW": [2.72, 2.72, -10.1, -5.0, -1.5], "RPBE": [0.82, 0.82, 10.1, 11.7, 12.7], "log10_prefactor": 18.9}], "(Cp)*": [{"step": "(Cp)* → CHCHCHCHCH*", "values": "as above"}, {"step": "(Cp)* → cyclo[CCHCHCHCH]* + H*", "rev-vdW-DF2": [0.57, 1.29, 1.0, 3.2, 4.8], "r²SCAN+rVV10": [0.51, 1.31, 0.8, 3.0, 4.6], "optB88-vdW": [0.6, 1.32, 0.7, 2.9, 4.5], "RPBE": [0.62, 1.33, 0.7, 2.9, 4.5], "bonds_at_the_saddle": "C–H 1.62 Å", "log10_prefactor": 14.6}]}, "the_precursor_alone": {"about": "One dose and purge of the precursor on the clean face at 400 °C, in rev-vdW-DF2's simulation.", "gases_given_off_less_taken_up_per_nm2": {"H2(g)": 8.1, "Ir(cod)Cp(g)": -1.5}, "left_on_each_nm2": {"C*": 1.6, "CCHCHCCCHCHC*": 1.4, "CCHCHC*": 0.97, "CHCCHC*": 0.28, "CCHCHCC*": 0.13}, "one_of_its_routes": "Ir(cod)Cp(g) → Ir(s) + CCHCHCCCHCHC* + CHCCHC* + 11/2 H2(g) + C*", "steps": [{"step": "Ir(cod)Cp(g) → Ir(cod)(Cp)*", "values": "as above"}, {"step": "Ir(cod)(Cp)* → Ir(cod)* + (Cp)*", "values": "as above"}, {"step": "Ir(cod)* → Ir(cyclo[CCH2CH2CHCHCH2CH2CH])* + H*", "values": "as above"}, {"step": "Ir(cyclo[CCH2CH2CHCHCH2CH2CH])* → Ir* + cyclo[CCH2CH2CHCHCH2CH2CH]*", "values": "as above"}, {"step": "cyclo[CCH2CH2CHCHCH2CH2CH]* → cyclo[CCCH2CH2CHCHCH2CH2]* + H*", "values": "as above"}, {"step": "cyclo[CCCH2CH2CHCHCH2CH2]* → cyclo[CCCH2CH2CCHCH2CH2]* + H*", "values": "as above"}, {"step": "cyclo[CCCH2CH2CCHCH2CH2]* → cyclo[CCCH2CH2CCCH2CH2]* + H*", "values": "as above"}, {"step": "cyclo[CCCH2CH2CCCH2CH2]* → cyclo[CCCH2CH2CCCH2CH]* + H*", "values": "as above"}, {"step": "cyclo[CCCH2CH2CCCH2CH]* → cyclo[CCCH2CH2CCCHCH]* + H*", "values": "as above"}, {"step": "cyclo[CCCH2CH2CCCHCH]* → cyclo[CCCH2CHCCCHCH]* + H*", "values": "as above"}, {"step": "cyclo[CCCH2CHCCCHCH]* → CCH2CHCCCHCHC*", "values": "as above"}, {"step": "CCH2CHCCCHCHC* → CCHCHCCCHCHC* + H*", "values": "as above"}, {"step": "(Cp)* → CHCHCHCHCH*", "values": "as above"}, {"step": "CHCHCHCHCH* → CHCHCCHCH* + H*", "values": "as above"}, {"step": "CHCHCCHCH* → CHCHCCHC* + H*", "values": "as above"}, {"step": "CHCHCCHC* → CHCCHC* + CH*", "values": "as above"}, {"step": "CH* → C* + H*", "values": "as above"}, {"step": "2 H* → H2*, with no saddle by assumption", "times": "11/2", "values": "as above"}, {"step": "H2* → H2(g)", "times": "11/2", "values": "as above"}, {"step": "Ir* → Ir(s)", "values": "as above"}]}, "by_thermodynamics": {"about": "Each reactant's most favourable overall reaction by itself or with the film, whatever its rate, among the calculated solids and this network's gases, by rev-vdW-DF2's free energy at 300 °C.", "Ir(cod)Cp": {"reaction": "Ir(cod)Cp(g) → Ir(s) + 35/4 C(s) + 17/4 CH4(g)", "electronic energy, and free energy at 200, 300 and 400 °C with each gas at 1 bar, in eV": {"rev-vdW-DF2": [-5.72, -8.02, -8.45, -8.87], "r²SCAN+rVV10": [-5.9, -8.21, -8.64, -9.05], "optB88-vdW": [-5.9, -8.2, -8.63, -9.05], "RPBE": [-4.98, -7.28, -7.71, -8.12]}, "agreement": "The functionals agree on the sign at 300 °C, where they differ by up to 0.93 eV, or 11% of its mean size."}, "N2H4": {"reaction": "N2H4(g) → 2 H2(g) + N2(g)", "electronic energy, and free energy at 200, 300 and 400 °C with each gas at 1 bar, in eV": {"rev-vdW-DF2": [-0.21, -1.88, -2.13, -2.38], "r²SCAN+rVV10": [-0.06, -1.73, -1.98, -2.23], "optB88-vdW": [-0.34, -2.0, -2.25, -2.51], "RPBE": [-0.4, -2.07, -2.32, -2.57]}, "agreement": "The functionals agree on the sign at 300 °C, where they differ by up to 0.34 eV, or 16% of its mean size."}}, "decomposition_in_the_gas": {"method": "Single points in Gaussian bases in our DFT code, on PBE0-D3(BJ) structures, for the single steps that a search with the learned potential OrbMol-v2 found likeliest. Saddles have transition-state theory's rates, and bonds that break without one a ceiling, from rejoining at every collision. The rates are for 10 Pa of the vapour in 100 Pa of N2, and are forward ones alone, so less is lost where the products rejoin. Surfaces, chains and routes of several steps aren't counted, and can be far faster. Against 5 measured rates of silanes' and aluminium alkyls' eliminations at high pressure, the rates were off by a mean factor of 18.1 in ωB97M-V, 19.8 in PBE0-D3(BJ) and 86.0 in r²SCAN-D4. As free-energy barriers, in ωB97M-V, 8 differences between them of over 0.2 eV (0.68 on average) were 29% off, and 100% had the right sign. So ωB97M-V missed our pass mark (tenfold, with differences under 50% off and 85% right in sign). No transition metal's rate was checked, nor the slowing at low pressure. These rates aren't in the simulation.", "Ir(cod)Cp": {"fastest_at_400_°C": "Ir(cod)Cp → Ir(cyclo[CH2CH2CHCHCH2CHCHCH])Cp + H", "doubts": ["A cyclic diene can pass its hydrogens to the metal and on to another ligand, or lose them as H2, in several steps, which the total lacks."], "log10 of a ceiling on the calculated channels' forward rate per second at 200, 300 and 400 °C": {"ωB97M-V": [-25.0, -17.6, -12.3], "PBE0-D3(BJ)": [-23.2, -16.1, -11.0], "r²SCAN-D4": [-22.3, -15.3, -10.4], "ωB97M(2)": [-25.1, -17.7, -12.4]}}, "N2H4": {"fastest_at_400_°C": "N2H4 → 2 NH2", "doubts": ["The total lacks N2H4 → NHNH + H2, which has no rate but may be faster."], "log10 of a ceiling on the calculated channels' forward rate per second at 200, 300 and 400 °C": {"ωB97M-V": [-16.7, -11.6, -8.0], "PBE0-D3(BJ)": [-16.1, -11.1, -7.6], "r²SCAN-D4": [-13.5, -9.0, -5.9], "ωB97M(2)": [-16.8, -11.7, -8.1], "CCSD(T)": [-15.6, -10.7, -7.3]}}}}, "simulated_growth": {"about": "Simulated every 25 °C. Growth is the metal's atoms a nm² in the last cycle, and counts from 0.15. It's unlimited, as in chemical vapour deposition, if it's over 30 or if a dose of the precursor by itself still deposits over a quarter as much after 200 to 1,900 s of it, on the shared steps, which lack any traps or routes that this cycle's add. That deposit may then still be changing, by tenfold or more. What one reactant deposits otherwise is named at about that share, and etching is a net loss of the metal. Such rates assume an endless supply of gas. Self-limited growth needn't be saturated, since the cycle may clear the residues that stop a reactant by itself. A window is where growth is self-limited, the metal's share of the deposit is within 9 at.% of the film's, the precursor doesn't go on depositing with its residues, and no foreign solid is named. One is named only if it's favoured at the end of every dose (in unlimited growth, of the precursor's), among the elements and the incomplete set of compounds, nearly all binary, that were calculated. The face also has to hold over one atom a nm² of each of its foreign elements, even if only in whole ligands, so a solid may be favoured within a window too. Of several, the one that gains most for each of its atoms is named, though another may be more stable. Where the cycles swing, and no solid passes that test in all of them, one that passes it in over half of them is named. All four functionals put every checked deposition from a halide, a carbonyl or RuO4 too far uphill, by about half of its enthalpy's mean size, so a lack of growth, or etching, may be false even where they agree.", "doubt": "The precursor's carbon has no sink in the model's main runs, so any that stays shuts the face, and limits the growth by assumption. A lack of deposition by the precursor alone, or a window's upper end, is therefore no sign that it's stable. In the other limit, if its carbon can also become graphite with no barrier, which may be too easy, the precursor alone first goes on depositing at 300 °C in rev-vdW-DF2. Only bare C atoms and chains become graphite, so any other fragments can jam the face, and delay that by over 100 K. At 300 °C in rev-vdW-DF2; 325 °C in optB88-vdW the cycles don't settle, but swing, and their mean is given. Such swings need the model's uniform layer, and may not be real. Whether rev-vdW-DF2 has a window rests on which adsorbates are assumed to crowd each other.", "rev-vdW-DF2": {"outcomes": {"50 to 300 °C": "no growth of Ir, with solid C favoured", "325 to 650 °C": "self-limited growth"}, "°C": [100, 150, 200, 250, 300, 350, 400], "Ir in a cycle": [0, 0, 0, 0, 0.028, 0.84, 0.98], "Ir from the precursor alone, with no sink for its carbon": [0, 0, 0, 0, 0, 0, 0], "Ir from the precursor alone, if its residues can form solids, and its carbon graphite, with no barrier": [0, 0, 0, 0, 1.8, 3.3, 51], "where_the_layer_swings_from_cycle_to_cycle_so_that_the_last_ones'_mean_is_given": "300 °C", "C left in broken ligands by its first dose": [19, 22, 22, 22, 22, 21, 19], "at_300_°C_where_the_cycles_give_no_growth": {"left_on_each_nm2": {"C*": 6.7}}}, "r²SCAN+rVV10": {"outcomes": {"50 to 300 °C": "no growth of Ir, with solid C favoured", "325 to 350 °C": "no growth of Ir", "375 to 650 °C": "self-limited growth"}, "°C": [100, 150, 200, 250, 300, 350, 400], "Ir in a cycle": [0, 0, 0, 0, 0.0068, 0.14, 0.88], "Ir from the precursor alone, with no sink for its carbon": [0, 0, 0, 0, 0, 0, 0], "Ir from the precursor alone, if its residues can form solids, and its carbon graphite, with no barrier": [0, 0, 0, 0, 0.67, 0.011, 3.9], "C left in broken ligands by its first dose": [21, 22, 22, 22, 22, 22, 21], "at_350_°C_where_the_cycles_give_no_growth": {"left_on_each_nm2": {"C*": 6.3}, "most_limiting_step": "NHNH* → NHN* + H*, in the dose and purge of N2H4. Its barrier on the bare face is 1.20 eV. Made ten times faster both ways, it raises the growth a few cycles later from 0.14 to 0.5, the most of 57 tried that pile up no residue. Over the last 20 of 200 more cycles the mean growth is 0.5 with that haste, and 0.14 without."}}, "optB88-vdW": {"outcomes": {"50 to 300 °C": "no growth of Ir, with solid C favoured", "325 °C": "self-limited growth, with solid C favoured", "350 to 650 °C": "self-limited growth"}, "°C": [100, 150, 200, 250, 300, 350, 400], "Ir in a cycle": [0, 0, 0, 0, 0, 1.2, 1.5], "Ir from the precursor alone, with no sink for its carbon": [0, 0, 0, 0, 0, 0, 0], "Ir from the precursor alone, if its residues can form solids, and its carbon graphite, with no barrier": [0, 0, 0.006, 0, 0.0053, 2.8, 24], "where_the_layer_swings_from_cycle_to_cycle_so_that_the_last_ones'_mean_is_given": "325 °C", "C left in broken ligands by its first dose": [14, 22, 22, 22, 22, 21, 20], "at_300_°C_where_the_cycles_give_no_growth": {"left_on_each_nm2": {"CCHCHCCCHCHC*": 3.3, "CCHCHC*": 0.061}, "most_limiting_step": "The face is still slowly filling with C, of which the doses remove less than they bring."}}, "RPBE": {"outcomes": {"50 to 175 °C": "no growth of Ir", "200 to 225 °C": "no growth of Ir, with solid C favoured", "250 to 650 °C": "no growth of Ir"}, "°C": [100, 150, 200, 250, 300, 350, 400], "Ir in a cycle": [0, 0, 0.0053, 0.008, 0.028, 0.048, 0.059], "Ir from the precursor alone, with no sink for its carbon": [0, 0, 0.013, 0, 0, 0, 0], "Ir from the precursor alone, if its residues can form solids, and its carbon graphite, with no barrier": [0, 0, 0.013, 0.009, 0.011, 0.016, 0.022], "C left in broken ligands by its first dose": [0.15, 0.24, 0.33, 0.42, 0.51, 0.63, 0.76], "at_400_°C_where_the_cycles_give_no_growth": {"left_on_each_nm2": {}, "most_limiting_step": "Ir(cod)(Cp)* → Ir(cod)* + (Cp)*, in the dose and purge of Ir(cod)Cp. Its barrier on the bare face is 0.19 eV. Made ten times faster both ways, it raises the growth a few cycles later from 0.059 to 0.26, the most of 59 tried that pile up no residue. Over the last 20 of 200 more cycles the mean growth is 0.26 with that haste, and 0.059 without."}}, "rev-vdW-DF2, if every adsorbate crowds every other": {"50 to 375 °C": "no growth of Ir, with solid C favoured", "400 °C": "self-limited growth, with solid C favoured", "425 to 650 °C": "self-limited growth"}}, "one_simulated_cycle": {"about": "Cycle 16 of rev-vdW-DF2's simulation at 375 °C, on each nm². Only the largest amounts are given.", "doses": [{"dose": "Ir(cod)Cp", "gases_given_off_less_taken_up": {"H2(g)": 4.9, "Ir(cod)Cp(g)": -0.91}, "left_after_its_purge": {"C*": 3.4, "CCHCHCCCHCHC*": 0.93, "CCHCHC*": 0.63, "CHCCHC*": 0.27, "CCHCHCC*": 0.059}}, {"dose": "N2H4", "gases_given_off_less_taken_up": {"N2H4(g)": -18000000, "H2(g)": 16000000, "NH3(g)": 14000000, "N2(g)": 11000000, "HCN(g)": 6.8, "CH4(g)": 3.5, "C2H4(g)": 0.75}, "left_after_its_purge": {"C*": 3.0}}]}, "simulated_window_up_to_400_°C": {"rev-vdW-DF2": "325 to 400 °C", "r²SCAN+rVV10": "375 to 400 °C", "optB88-vdW": "350 to 400 °C", "RPBE": "none", "agreement": "The functionals disagree on whether there is one.", "rev-vdW-DF2, if every adsorbate crowds every other": "none", "rev-vdW-DF2, if the steps whose tops weren't found have no barrier": "325 to 400 °C", "what the precursor's own deposition leaves of each window if its carbon can also become graphite with no barrier": {"rev-vdW-DF2": "none", "r²SCAN+rVV10": "375 °C", "optB88-vdW": "none"}, "caveat": "Within rev-vdW-DF2's window, a long dose of the precursor by itself favours solid C. It might go on decomposing on that solid, which the model can't show, so a real window may end far lower.", "solids_within_a_cycle": "At 375 °C rev-vdW-DF2 favours solid C after Ir(cod)Cp, by 0.95 eV an atom. The model keeps such atoms on top, for another dose to remove, so a real film may be less pure, or that solid.", "self-limited growth, without the window's other conditions": {"rev-vdW-DF2": "325 to 400 °C", "r²SCAN+rVV10": "375 to 400 °C", "optB88-vdW": "325 to 400 °C", "RPBE": "none"}}}